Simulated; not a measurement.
{"formula": "LaCeCu2Ge2", "space_group": "P-3m1", "property": "magnetic ground state among collinear orders", "method": {"name": "r²SCAN", "program": "dft", "known_error": "On compounds of Ce, Yb and the actinides in our tests, it told rightly whether a magnet has a net moment or is an antiferromagnet in 29 of 41, and gave moments to 30 of 43 that have no magnetic order. Its competing phases and elements may have used any of our builds. Put on one zero, their energies agreed within 0.13 meV per atom in nine of ten, but about one magnetic run in fifty ended in another state."}, "notes": ["The moments are spins alone, and a site's is that within a sphere whose radius is about 0.4 of its atom's shortest bond.", "The polarisation is averaged over about 0.1 eV.", "r²SCAN leaves the 4f electron of trivalent Ce at the Fermi level, which can make an insulator a metal. A partly filled 4f shell has several states in r²SCAN, and a calculation can end in one that is up to 0.1 eV per atom above the lowest.", "r²SCAN can give a metal moments that are too large, or that the real one lacks, and can choose the wrong order.", "The moment on Ce is the spin alone, without the orbital moment, which opposes the spin and is usually larger."], "caution": "Some of these results are doubtful; see the notes after them.", "values": {"magnetic_order": "ferromagnetic", "kind_of_order_is_decided_in_this_method": false, "net_moment_μB_per_formula_unit": 1.04, "magnetisation_T": 0.094, "site_moments_μB": {"Ce": 0.97}, "spin_polarisation_at_fermi_level_percent": 51, "list_of_orders": [{"order": "spins opposed in none of the Ce–Ce pairs at 4.28 Å, none at 7.42 Å and half at 8.15 Å", "energy_meV_per_magnetic_atom": -0.1}, {"order": "spins opposed in none of the Ce–Ce pairs at 4.28 Å, none at 7.42 Å and all at 8.15 Å", "energy_meV_per_magnetic_atom": 0.0}, {"order": "parallel spins", "energy_meV_per_magnetic_atom": 0}, {"order": "spins opposed in 2/3 of the Ce–Ce pairs at 4.28 Å, 2/3 at 7.42 Å and all at 8.15 Å", "energy_meV_per_magnetic_atom": 2.5}]}, "structure": {"cell": {"a": 4.284, "c": 8.152}, "sites": [["La", "1a", 0, 0, 0], ["Ce", "1b", 0, 0, 0.5], ["Cu", "2d", "1/3", "2/3", 0.2574], ["Ge", "2d", "1/3", "2/3", 0.7458]], "relaxed_in": "r²SCAN", "starting_structure": "a calculated one from the Open Quantum Materials Database"}, "ground_state": {"method": "r²SCAN", "program": "dft", "energy_above_hull_meV_per_atom": 0}, "notes_on_the_results": {"notes": ["By their coarse meshes of k-points, the list's energies can be several meV off.", "The magnetic order is undecided, since the lowest states are too close to rank with confidence. One of them has opposed spins and no net moment, and the values are for another.", "No state is clearly lower than this one, of those found from seven collinear starts. The list's distances and energies, per Ce, are from rougher runs with fewer k-points, on the structure relaxed from parallel spins. With the full k-points, and relaxed only where that promised a gain, the best other state lies 0.2 meV per Ce lower. That is so slight that parallel spins are shown by convention. The list leaves out further states, from +2.5 up."]}}